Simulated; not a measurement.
{"formula": "Y4OsCl4", "space_group": "C2/c", "property": "Bader charges", "method": {"name": "r²SCAN+rVV10, with Bader's analysis of the density", "program": "our DFT code", "known_error": "In our tests on over 100 crystals, our DFT code's and VASP's mean charges of an element differed by 0.01 e in the median, and by about 0.3 e at most, in perchlorates, where our DFT code's match a calculation with all the electrons."}, "notes": ["A Bader charge is not an oxidation state: in a salt it's usually smaller, and in an alloy it also counts how the atoms share the space.", "Our own script averages the atoms' charges, and gives any maximum of the density on a bond between two like atoms of a non-metal or metalloid to those atoms.", "The values leave out spin–orbit coupling.", "The remaining notes are on the crystal's structure and ground state.", "With spin–orbit coupling a gap in r²SCAN+rVV10 is usually too narrow, so it needn't be nearer the real one than the gap without."], "caution": "The crystal's structure or ground state is in some doubt; see the notes after the results.", "structure": {"cell": {"a": 12.072, "b": 11.901, "c": 6.491, "beta": 90.37}, "sites": [["Y", "8f", 0.0771, 0.1842, 0.4873], ["Y", "8f", 0.1821, 0.0773, 0.0089], ["Os", "4e", 0, 0.9927, 0.25], ["Cl", "8f", 0.1206, 0.3035, 0.1014], ["Cl", "8f", 0.1958, 0.3844, 0.6014]], "relaxed_in": "r²SCAN+rVV10", "starting_structure": "a calculated one from the Open Quantum Materials Database"}, "values": {"mean_charges_e": {"Y": 1.66, "Os": -3.27, "Cl": -0.85}, "mean_basin_volumes_Å3": {"Y": 16.8, "Os": 37.5, "Cl": 30.0}}, "ground_state": {"method": "r²SCAN+rVV10", "program": "our DFT code", "energy_above_hull_meV_per_atom": 0, "magnetic_order": "none"}, "notes_on_the_results": {"notes": ["The basins leave out 4% of the cell, where the density is under 0.001 electrons per bohr³.", "The remaining notes are on the crystal's structure and ground state.", "At its size, the gap in r²SCAN+rVV10 is typically 20 to 40% too narrow, by our tests, and can be under half the real one."]}, "run_times": {"this_property": ["Our DFT code, r²SCAN+rVV10 single point with Bader charges (18 atoms, 90 k-points): 22 s on 16 vCPUs (Intel Xeon)."]}}